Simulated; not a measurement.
{"material": "amorphous SiO₂/largely crystalline HfO₂ with an oxide layer of 50% Sc and 50% Tc", "family": "dipole layers between amorphous silica and largely crystalline hafnia", "design": {"dopant": "Sc", "codopant": "Tc", "share": 50}, "added_cations_1e14_per_cm2": {"Sc": 3.63, "Tc": 3.63}, "method": "Learned potentials made this structure. NEP89 quenched the two films, and PET-MAD relaxed them, and then, with every mass set to 25 u, melted the middle of the stack at 5000 K, held it at 3200 K for 4.5 ps, cooled it to 1400 K in 9 ps and then to 100 K, and relaxed it. r²SCAN at 500 eV (PAW, Γ point, dipole correction) then relaxed it for up to 12 steps, towards 0.12 eV/Å. Atoms tagged 0 stayed where the potentials put them, and those tagged 2 moved as one body. The undoped stacks' and crystalline oxides' values were calculated beforehand in the DFT code, with the same PAW files. A threshold shift is the vacuum step of a blank, which is the same stack with a layer of HfO₂, less this stack's. In trials with Tc alone, no chain of bonds joined the silica to the hafnia in 8 of 11 cells. The shift of such a cell is that of two separate faces with the oxide between them, and not of a bonded gate stack.", "check_against_measurements": "This method missed its check: for six elements, differences between mean shifts were 0.32 V off, where 0.25 was allowed and predicting no change gives 0.44. That supports a large change's direction, and not its size. The other quantities are unchecked. Measured with Sc alone, in other stacks: −0.05 V for a whole film of its oxide, with fixed charge taken out (Adachi et al., ECS Transactions 11(4), 157, 2007). No measured shift was compared for Tc.", "limits": "There is no silicon channel, gate metal or fixed charge, and the layer was put at the interface by hand. The potentials have no explicit long-range electrostatics. PET-MAD's energies favour large dipoles more than r²SCAN's do, so it probably exaggerates differences between layers. The slab's free faces can set its gap. The melt's height is fixed by an assumed volume for each oxide, which the added thickness mostly repeats.", "note": "This is one small glass. Its step scatters from glass to glass by 0.6 to 1.2 V, depending on the layer, so only the mean of many is a prediction. A state's shares are as the DFT code divides it among the atoms, and another division would give other shares.", "zero_of_the_shifts": "The blank only adds HfO₂ to HfO₂, which should shift nothing, yet its vacuum step lies 0.26 ± 0.05 V from that of the stack with no layer, for an unknown cause. So the zero of these shifts is unsure by about that much, and those from the blank were mostly more negative than the measured ones. This layer's mean shift is negative from the blank and positive from the stack with no layer, so the calculation doesn't show which way it moves a threshold.", "threshold_shift_of_all_cells_V": {"mean": -0.241, "standard_error": 0.084, "cells": 105, "mean_from_the_stack_with_no_layer": 0.039}, "r2SCAN": {"vacuum_step_hafnia_less_silica_eV": 0.054, "slab_gap_eV": 0.216, "highest_filled_state_shares": {"Si": 0.0, "O": 0.94, "Hf": 0.06, "Tc": 0.0, "Sc": 0.0}, "lowest_empty_state_shares": {"Si": 0.01, "O": 0.45, "Hf": 0.0, "Tc": 0.51, "Sc": 0.03}, "threshold_shift_V": -1.67, "largest_force_left_eV_per_angstrom": 0.396, "dopants": {"Sc": {"effective_coordination_number": 5.11, "oxygen_bond_angstrom": 2.089, "share_of_its_oxygens_on_Si": 0.1, "share_of_its_oxygens_on_Hf": 0.52}, "Tc": {"effective_coordination_number": 4.11, "oxygen_bond_angstrom": 1.738, "share_of_its_oxygens_on_Si": 0.06, "share_of_its_oxygens_on_Hf": 0.28}}, "Si_O_Si_bridges": 47, "oxygens_on_one_Si": 2, "O_O_bonds": 0}, "structure_from_the_learned_potentials": {"cell_angstrom": [10.5, 10.5, 31.0], "elements": "Si O Si O O O O O O Si O O O O Si Si O Si O Si O O O O Si O Si Si O O Si O O Si Si Si O O O Si O Si O O O Si Si Si Si O O O O O O O O O O O Si Si O O Si O O Si O O O O Hf O O O O O O O O O O O Hf Hf Hf O Hf O O O O O Hf Hf O O Hf O Hf O O O Hf O O O O Hf Hf O O Hf O O O O Hf Hf O O Hf Hf O O Hf O O Hf O O O Hf Hf O O O Hf O Hf O Hf O O Tc Sc Sc O O O Sc O O Sc O O Tc O Tc O O O O O O O O O O O Tc", "tags": "1110101011001010111000011000011000001001101011011110011011100010000111001111212221121112122211122121222212112221222121112112111221111221122122221111111111111111111111111111", "positions_angstrom": [[6.274, 9.772, 11.06], [10.207, 0.974, 10.436], [2.592, 8.61, 11.945], [9.895, 1.526, 6.413], [6.101, 2.641, 12.507], [2.95, 8.216, 5.691], [3.336, 8.069, 13.274], [3.954, 6.67, 9.116], [8.604, 1.965, 12.351], [9.811, 0.941, 12.028], [7.539, 0.433, 5.645], [5.524, 9.154, 5.616], [1.466, 7.411, 11.84], [8.316, 4.594, 8.057], [8.297, 8.834, 12.938], [4.426, 3.384, 8.939], [3.519, 1.818, 12.713], [7.244, 4.465, 9.261], [1.958, 2.053, 10.753], [0.412, 2.685, 6.956], [1.203, 8.597, 7.602], [1.874, 0.763, 8.581], [1.94, 2.366, 6.54], [7.448, 5.793, 10.219], [8.358, 5.897, 11.582], [10.326, 4.081, 6.391], [7.068, 9.426, 6.086], [8.041, 10.284, 8.686], [0.317, 2.795, 8.585], [5.664, 8.534, 10.203], [2.078, 1.254, 12.176], [9.375, 7.399, 7.637], [2.1, 6.208, 7.186], [9.219, 7.242, 6.019], [4.06, 9.236, 6.346], [2.875, 1.327, 7.391], [6.55, 7.478, 15.809], [3.12, 4.274, 8.611], [8.546, 5.795, 5.694], [7.55, 3.111, 11.922], [6.824, 9.415, 12.547], [1.636, 7.568, 6.413], [8.254, 7.332, 12.318], [5.764, 4.244, 8.586], [7.524, 3.225, 10.294], [4.834, 1.98, 11.734], [8.265, 1.59, 6.522], [4.294, 8.231, 9.376], [0.548, 6.766, 10.689], [4.526, 2.963, 10.495], [7.591, 10.222, 10.215], [0.289, 7.352, 5.486], [3.415, 0.221, 6.347], [9.939, 5.749, 11.248], [3.178, 8.732, 10.432], [9.588, 9.929, 8.35], [7.944, 4.596, 12.492], [5.218, 0.49, 11.189], [9.408, 9.905, 12.393], [7.849, 1.303, 8.1], [10.303, 8.498, 8.4], [2.657, 5.803, 8.66], [1.45, 5.901, 9.697], [7.112, 9.356, 7.718], [8.732, 4.411, 6.513], [4.313, 8.902, 7.897], [8.168, 8.371, 5.485], [0.92, 1.648, 9.572], [2.101, 10.136, 12.164], [10.394, 8.034, 9.93], [4.19, 2.051, 8.036], [7.878, 3.098, 6.02], [4.568, 10.16, 20.098], [2.615, 3.045, 16.286], [0.783, 5.953, 21.796], [4.075, 3.021, 18.346], [0.796, 4.295, 25.514], [4.61, 3.382, 21.174], [4.298, 4.295, 25.514], [0.797, 9.544, 25.515], [9.549, 1.886, 23.505], [9.374, 3.519, 19.387], [4.042, 8.394, 20.957], [7.798, 9.543, 25.514], [7.909, 10.315, 19.671], [4.446, 4.565, 19.673], [5.829, 7.305, 21.395], [4.299, 9.544, 25.514], [2.477, 7.113, 21.286], [6.048, 9.861, 23.695], [6.046, 1.888, 23.505], [9.549, 9.861, 23.694], [6.444, 9.002, 20.436], [2.566, 5.473, 19.876], [0.737, 4.449, 20.004], [2.547, 8.393, 25.085], [4.294, 7.104, 25.452], [9.202, 5.578, 15.674], [9.549, 3.144, 25.087], [0.516, 3.409, 21.581], [4.298, 5.729, 23.984], [7.8, 4.294, 25.515], [7.8, 7.102, 25.455], [4.299, 1.854, 25.461], [9.743, 7.283, 21.384], [2.548, 4.613, 23.696], [4.646, 0.621, 21.815], [1.539, 7.595, 16.149], [9.549, 4.608, 23.692], [6.048, 3.144, 25.088], [9.549, 8.393, 25.086], [7.865, 0.743, 21.74], [0.798, 7.102, 25.459], [4.299, 0.482, 23.989], [2.542, 7.139, 23.501], [4.224, 6.069, 21.892], [0.799, 1.853, 25.46], [1.622, 8.089, 19.466], [7.85, 4.852, 19.898], [0.774, 9.937, 20.375], [2.55, 1.891, 23.506], [7.958, 1.206, 18.026], [9.558, 2.126, 21.452], [2.548, 3.146, 25.089], [0.539, 0.656, 21.911], [0.917, 8.5, 21.799], [2.594, 1.454, 18.21], [6.049, 4.611, 23.696], [6.049, 7.137, 23.503], [6.101, 2.177, 21.501], [7.863, 6.344, 21.64], [0.766, 5.211, 17.463], [7.78, 3.443, 21.448], [7.799, 0.479, 23.987], [0.798, 5.731, 23.985], [8.656, 8.744, 14.536], [4.172, 5.35, 17.506], [7.798, 1.852, 25.457], [0.8, 0.481, 23.988], [9.83, 6.061, 19.692], [7.8, 5.728, 23.985], [9.551, 7.136, 23.503], [6.048, 8.394, 25.084], [2.549, 9.865, 23.697], [7.601, 6.261, 18.092], [10.367, 8.53, 15.329], [6.011, 1.966, 18.017], [0.69, 7.25, 18.033], [0.901, 0.584, 17.684], [5.951, 5.899, 20.01], [10.043, 2.991, 16.161], [2.304, 6.834, 14.424], [9.751, 0.838, 19.822], [6.465, 3.669, 19.021], [9.928, 1.895, 18.086], [7.473, 9.141, 17.913], [1.336, 2.875, 18.892], [0.05, 4.623, 15.961], [5.451, 3.204, 16.078], [6.701, 7.631, 17.477], [2.582, 0.289, 19.886], [0.337, 7.421, 14.029], [0.556, 10.023, 15.124], [9.364, 8.869, 20.171], [1.114, 4.896, 14.634], [3.695, 5.164, 14.952], [0.614, 1.504, 12.872], [9.751, 8.235, 16.988], [6.171, 1.027, 19.818], [4.442, 0.464, 18.097], [5.141, 7.741, 18.122], [3.999, 4.101, 16.315]]}, "structure_after_r2SCAN": {"cell_angstrom": [10.5, 10.5, 31.0], "elements": "Si O Si O O O O O O Si O O O O Si Si O Si O Si O O O O Si O Si Si O O Si O O Si Si Si O O O Si O Si O O O Si Si Si Si O O O O O O O O O O O Si Si O O Si O O Si O O O O Hf O O O O O O O O O O O Hf Hf Hf O Hf O O O O O Hf Hf O O Hf O Hf O O O Hf O O O O Hf Hf O O Hf O O O O Hf Hf O O Hf Hf O O Hf O O Hf O O O Hf Hf O O O Hf O Hf O Hf O O Tc Sc Sc O O O Sc O O Sc O O Tc O Tc O O O O O O O O O O O Tc", "tags": "1110101011001010111000011000011000001001101011011110011011100010000111001111212221121112122211122121222212112221222121112112111221111221122122221111111111111111111111111111", "positions_angstrom": [[6.22, 9.811, 11.035], [10.198, 0.993, 10.43], [2.561, 8.683, 11.877], [9.895, 1.526, 6.413], [6.086, 2.651, 12.493], [2.95, 8.216, 5.691], [3.307, 8.204, 13.208], [3.954, 6.67, 9.116], [8.604, 2.036, 12.338], [9.792, 0.992, 12.022], [7.539, 0.433, 5.645], [5.524, 9.154, 5.616], [1.463, 7.409, 11.871], [8.316, 4.594, 8.057], [8.21, 8.918, 12.921], [4.426, 3.384, 8.939], [3.496, 1.832, 12.697], [7.238, 4.493, 9.259], [1.937, 2.116, 10.736], [0.412, 2.685, 6.956], [1.203, 8.597, 7.602], [1.874, 0.763, 8.581], [1.94, 2.366, 6.54], [7.428, 5.836, 10.202], [8.309, 5.96, 11.585], [10.326, 4.081, 6.391], [7.068, 9.426, 6.086], [8.041, 10.284, 8.686], [0.317, 2.795, 8.585], [5.601, 8.55, 10.226], [2.048, 1.304, 12.152], [9.375, 7.399, 7.637], [2.1, 6.208, 7.186], [9.219, 7.242, 6.019], [4.06, 9.236, 6.346], [2.875, 1.327, 7.391], [6.118, 7.958, 15.436], [3.12, 4.274, 8.611], [8.546, 5.795, 5.694], [7.527, 3.156, 11.92], [6.741, 9.485, 12.528], [1.636, 7.568, 6.413], [8.194, 7.404, 12.313], [5.764, 4.244, 8.586], [7.512, 3.263, 10.295], [4.81, 2.006, 11.726], [8.265, 1.59, 6.522], [4.263, 8.234, 9.366], [0.539, 6.772, 10.698], [4.505, 3.004, 10.5], [7.556, 10.22, 10.201], [0.289, 7.352, 5.486], [3.415, 0.221, 6.347], [9.895, 5.801, 11.257], [3.088, 8.738, 10.346], [9.588, 9.929, 8.35], [7.892, 4.653, 12.483], [5.169, 0.532, 11.123], [9.339, 9.971, 12.378], [7.849, 1.303, 8.1], [10.303, 8.498, 8.4], [2.657, 5.803, 8.66], [1.455, 5.911, 9.713], [7.112, 9.356, 7.718], [8.732, 4.411, 6.513], [4.313, 8.902, 7.897], [8.168, 8.371, 5.485], [0.916, 1.655, 9.57], [2.021, 10.191, 12.049], [10.421, 8.052, 9.934], [4.19, 2.051, 8.036], [7.878, 3.098, 6.02], [3.901, 10.656, 19.89], [2.087, 3.139, 16.024], [0.193, 6.426, 21.521], [3.364, 3.514, 18.093], [0.152, 4.771, 25.237], [3.921, 3.851, 20.848], [3.653, 4.772, 25.238], [0.153, 10.02, 25.238], [8.905, 2.362, 23.228], [8.693, 4.043, 19.007], [3.434, 8.91, 20.819], [7.153, 10.019, 25.237], [7.24, 10.76, 19.421], [3.815, 5.122, 19.43], [5.192, 7.786, 21.129], [3.654, 10.02, 25.238], [1.822, 7.657, 21.043], [5.404, 10.337, 23.418], [5.402, 2.364, 23.228], [8.904, 10.337, 23.417], [5.778, 9.451, 20.104], [1.826, 6.091, 19.382], [0.03, 4.903, 19.698], [1.902, 8.87, 24.808], [3.65, 7.58, 25.175], [8.53, 5.904, 15.207], [8.904, 3.62, 24.81], [-0.172, 3.88, 21.266], [3.654, 6.205, 23.708], [7.156, 4.77, 25.238], [7.156, 7.578, 25.178], [3.655, 2.33, 25.185], [9.12, 7.762, 21.09], [1.903, 5.089, 23.419], [4.017, 1.124, 21.572], [1.42, 7.87, 15.933], [8.904, 5.084, 23.415], [5.404, 3.62, 24.811], [8.904, 8.869, 24.809], [7.179, 1.21, 21.491], [0.154, 7.578, 25.182], [3.655, 0.958, 23.712], [1.898, 7.616, 23.224], [3.565, 6.493, 21.516], [0.154, 2.329, 25.184], [1.19, 8.701, 19.194], [7.188, 5.343, 19.611], [0.1, 10.481, 19.992], [1.905, 2.367, 23.23], [7.266, 1.625, 17.741], [8.88, 2.582, 21.225], [1.904, 3.622, 24.812], [-0.134, 1.117, 21.599], [0.269, 8.983, 21.443], [1.918, 1.87, 17.995], [5.405, 5.087, 23.42], [5.404, 7.613, 23.226], [5.443, 2.679, 21.232], [7.214, 6.811, 21.338], [0.082, 5.562, 17.026], [7.133, 3.925, 21.146], [7.155, 0.955, 23.71], [0.153, 6.207, 23.708], [8.483, 8.95, 14.545], [3.48, 5.739, 17.203], [7.154, 2.328, 25.18], [0.155, 0.957, 23.711], [9.248, 6.544, 19.441], [7.156, 6.204, 23.708], [8.907, 7.612, 23.226], [5.404, 8.87, 24.808], [1.905, 10.341, 23.421], [6.995, 6.609, 17.717], [10.186, 8.792, 15.305], [5.368, 2.4, 17.779], [0.873, 7.421, 17.865], [0.2, 0.868, 17.776], [5.327, 6.448, 19.674], [9.377, 3.323, 15.856], [2.019, 7.012, 14.168], [9.002, 1.37, 19.579], [5.746, 4.163, 18.79], [9.232, 2.35, 17.844], [7.062, 9.461, 17.632], [0.64, 3.352, 18.529], [-0.633, 4.955, 15.557], [4.894, 3.537, 15.924], [6.188, 8.042, 17.112], [1.972, 0.867, 19.735], [0.112, 7.787, 13.904], [0.359, 10.306, 15.176], [8.695, 9.381, 19.949], [0.504, 5.129, 14.283], [3.075, 5.287, 14.713], [0.596, 1.55, 12.862], [9.695, 8.41, 16.93], [5.509, 1.5, 19.576], [3.779, 0.943, 17.851], [4.603, 8.19, 17.686], [3.376, 4.321, 16.164]]}, "run_times": ["melt and quench of 2 cells with the learned potential PET-MAD, 64 runs (172 atoms): 2,296 to 7,483 s each on 4 vCPUs (AMD EPYC, Intel Xeon).", "r²SCAN relaxation, 128 runs (172 atoms): 174 to 1,281 s each on 16 vCPUs (AMD EPYC, Intel Xeon).", "HSE06 single point, 4 runs (172 atoms): 741 to 2,002 s each on 16 vCPUs (AMD EPYC, Intel Xeon)."]}